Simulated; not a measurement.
{"formula": "Mn7Pd9", "space_group": "I4/mmm", "property": "pair of antisites", "of": {"defect": "Mn and Pd on each other's sites", "charge": 0}, "method": {"name": "r²SCAN supercell, relaxed in a fixed cell", "program": "dft", "known_error": "It wasn't checked against measurement; in seven tests a larger cell changed it by up to 0.34 eV, and may change it by more where the two atoms aren't neighbours or leave their sites."}, "notes": ["Two nearby atoms of unlike elements, from among Mn and Pd, were exchanged in a ferrimagnetic supercell of 64 atoms that repeats every 10.9 Å, and all atoms were relaxed in the fixed cell.", "An element's sites are numbered in the order in which the structure lists them.", "The remaining notes are on the crystal's structure and ground state.", "r²SCAN can give a metal moments that are too large, or that the real one lacks, and can choose the wrong order.", "r²SCAN's large moments on Mn made several metals' volumes over 5% too large in our tests."], "values": {"energy_to_exchange_two_nearby_atoms_eV": 0.13}, "structure": {"cell": {"a": 8.037, "c": 7.321}, "sites": [["Mn", "2a", 0, 0, 0], ["Mn", "4c", 0, 0.5, 0], ["Mn", "8h", 0.2589, 0.2589, 0], ["Pd", "2b", 0, 0, 0.5], ["Pd", "16n", 0, 0.2518, 0.2399]], "relaxed_in": "r²SCAN", "starting_structure": "a calculated one from the Materials Cloud three-dimensional crystals database, as copied in the data set Massive Atomic Diversity"}, "ground_state": {"method": "r²SCAN", "program": "dft", "energy_above_hull_meV_per_atom": 0, "magnetic_order": "ferrimagnetic"}, "notes_on_the_results": {"notes": ["The cheapest pair is Mn2–Pd1 (4.02 Å), whose exchange takes 0.13 eV.", "The mean distance to the atoms that were nearest to each site goes from 2.75 to 2.76 Å with Pd on Mn2's site (4 Mn and 8 Pd) and from 2.77 to 2.76 Å with Mn on Pd1's site (4 Mn and 8 Pd).", "The exchanged atoms' moments: Mn −4.2 μB, against −4.1 on its own site. Each is counted in a sphere whose size follows the atom's shortest bond, so part of a change can come from that. It changes the crystal's net moment by −0.36 μB.", "A learned potential (PET-OMat) gave DFT its first guesses, and found no other low minimum by pushing the atoms around this pair, leaving aside any in which it goes back. Also relaxed: Mn3–Pd1 (2.74 Å), 0.10 eV higher; Mn1–Pd1 (3.66 Å), 0.15 eV higher; Mn2–Pd2 (2.66 Å), 0.89 eV higher; Mn2–Pd2 (2.76 Å), 0.90 eV higher; Mn1–Pd2 (2.68 Å), 1.03 eV higher; Mn3–Pd2 (2.72 Å), 1.31 eV higher."]}, "run_times": {"this_property": ["The learned potential PET-OMat, relaxations of a supercell with an antisite pair (64 atoms, 7 defect positions): 32 s on 16 vCPUs (Intel Xeon).", "r²SCAN relaxation in a fixed cell, 9 runs (64 atoms, 16 k-points, spin-polarised): from 85 s to 3.1 min (both of those: 4 steps) on 16 vCPUs (AMD EPYC), summing to 18 min.", "r²SCAN single point, 24 runs (spin-polarised): from 16 s (16 atoms, 576 k-points) to 5.2 min (64 atoms, 144 k-points) on 16 vCPUs (AMD EPYC), summing to 38 min.", "r²SCAN single point (16 atoms, 4×4×4 k-mesh, spin-polarised): 10 s on 4 vCPUs (AMD EPYC).", "Together these used 15 vCPU-hours.", "Its runs, timed or not, include those on the perfect crystal."]}}